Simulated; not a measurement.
{"formula": "Er2Be2GeO7", "space_group": "P-42_1m", "property": "electronic permittivity and Born charges", "method": {"name": "HSE06 perturbation theory, with the ions held, on the structure from r²SCAN", "program": "our DFT code", "known_error": "In our tests of HSE06 on 19 crystals without moments, the electronic permittivity was typically 2% from the measured one, and at worst 35% too low, but no tested crystal had 4f in the core."}, "notes": ["The indices and the reflectance, at normal incidence, hold well below the gap and above the vibrations, and the polarisability is by Clausius and Mossotti's relation. A single permittivity is a mean over directions, and the single index and the reflectance follow from the mean electronic permittivity. The principal indices are listed lowest first, and the birefringence is their spread.", "Tensors have x along a and y in the plane of a and b, and a Born tensor is that of the atom at its site's listed position, with a row for each direction of the field. An element's sites are numbered in the structure's order.", "The structure's stability wasn't tested in HSE06.", "The remaining notes are on the crystal's structure and ground state.", "Er is calculated as trivalent, with its 4f electrons held in the core, so their moment and levels are left out. Its PAW file is pslibrary's, regenerated with an added f projector that was set by agreement with VASP.", "The gap in r²SCAN is usually too narrow, but the 4f levels that are left out, above all Pr's and Tb's, can really lie inside a wide gap, and make the real one narrower still."], "caution": "Some of these results are doubtful; see the notes after them.", "values": {"electronic_permittivity": 3.4, "refractive_index": 1.84, "principal_refractive_indices": [1.82, 1.855, 1.855], "birefringence": 0.036, "reflectance_below_the_gap": 0.088, "electronic_polarisability_Å3_per_formula_unit": 13.5, "electronic_permittivity_tensor": [[3.44, 0, 0], [0, 3.44, 0], [0, 0, 3.31]], "born_charges_e": [{"site": "Er", "mean": 3.73, "tensor": [[3.86, 0.32, -0.1], [0.32, 3.86, -0.1], [-0.29, -0.29, 3.47]]}, {"site": "Be", "mean": 1.78, "tensor": [[1.68, -0.04, -0.03], [-0.04, 1.68, -0.03], [0.13, 0.13, 1.98]]}, {"site": "Ge", "mean": 3.4, "tensor": [[3.42, 0.09, 0], [-0.09, 3.42, 0], [0, 0, 3.37]]}, {"site": "O1", "mean": -2.13, "tensor": [[-2.12, 0.05, 0], [0.05, -2.12, 0], [0, 0, -2.14]]}, {"site": "O2", "mean": -2.17, "tensor": [[-2.13, -0.2, 0.01], [-0.2, -2.13, 0.01], [0, 0, -2.26]]}, {"site": "O3", "mean": -1.99, "tensor": [[-1.96, -0.18, 0.26], [-0.12, -2.11, 0.18], [0.23, 0.24, -1.9]]}]}, "structure": {"cell": {"a": 7.332, "c": 4.75}, "sites": [["Er", "4e", 0.1578, 0.6578, 0.4939], ["Be", "4e", 0.3643, 0.8643, 0.0498], ["Ge", "2a", 0, 0, 0], ["O", "2c", 0, 0.5, 0.8104], ["O", "4e", 0.3577, 0.8577, 0.7177], ["O", "8f", 0.0822, 0.1706, 0.78]], "relaxed_in": "r²SCAN", "starting_structure": "a measured one from the Crystallography Open Database"}, "ground_state": {"method": "r²SCAN", "program": "our DFT code", "energy_above_hull_meV_per_atom": 0, "magnetic_order_without_4f_moments": "none"}, "notes_on_the_results": {"notes": ["The field's k-mesh was a little too coarse. So HSE06's response is corrected by two thirds of the change that r²SCAN shows from that mesh to a converged one, since HSE06's electronic permittivity changed by about that share in our tests. Uncorrected, the mean electronic permittivity is 3.37."]}, "run_times": {"this_property": ["Our DFT code, HSE06 single point (24 atoms, 8 k-points): 39 s on 16 vCPUs (Intel Xeon).", "Our DFT code, HSE06 DFPT permittivity and Born charges with their ground state (24 atoms, 8 k-points): 3.7 min on 16 vCPUs (Intel Xeon).", "Our DFT code, r²SCAN DFPT permittivity and Born charges with their ground state (24 atoms, 8 k-points): 69 s on 4 vCPUs (Intel Xeon).", "Our DFT code, r²SCAN DFPT permittivity and Born charges with their ground state (24 atoms, 48 k-points): 78 s on 16 vCPUs (AMD EPYC).", "Together these used 94 vCPU-minutes."]}}